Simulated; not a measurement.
{"formula": "Mn5(SO4)(OH)8", "space_group": "P-1", "property": "electric field gradients and quadrupole couplings", "method": {"name": "r²SCAN+U (U = 1.7 eV on Mn)", "program": "dft", "known_error": "In our tests on 74 crystals, none a known magnet or with a U, 83 quadrupole couplings lay typically 10% from the measured ones, but small ones can be far off, and in four salts with nearly degenerate d orbitals Fe's Mössbauer splittings were mostly 1.6 to 3 times too large."}, "notes": ["The gradients are for atoms at rest. Vzz is the tensor's principal value of largest size. A coupling is the size of eQVzz/h, for the isotope's tabulated quadrupole moment Q (Stone, IAEA, INDC(NDS)-0833, 2021). A site's number counts its element's sites in the structure's order.", "The gradients are those of the magnetic state, whose order, uneven filling of the orbitals or slight distortion can give a site a gradient or an asymmetry that the structure's symmetry forbids. Where it makes a site's atoms differ, the largest is given. An NQR line leaves out the hyperfine field of that order, which would split it.", "Our tests had no ²H. Where water or a CH₃, NH₃ or NH₄ group turns, a measured coupling is an average, and can be far smaller.", "The remaining notes are on the crystal's structure and ground state.", "In our tests on oxides of divalent Mn or Ni, the gap in r²SCAN with a U was mostly too narrow, by up to 1.8 eV.", "r²SCAN+U can choose the wrong magnetic order, or give one to a crystal that really has none."], "caution": "Some of these results are doubtful; see the notes after them.", "structure": {"cell": {"a": 7.588, "b": 8.543, "c": 8.516, "alpha": 98.41, "beta": 102.28, "gamma": 100.97}, "sites": [["Mn", "2i", 0.0176, 0.1818, 0.064], ["Mn", "2i", 0.0151, 0.5859, 0.19], ["Mn", "2i", 0.0115, 0.3067, 0.4471], ["Mn", "2i", 0.3204, 1.007, 0.3629], ["Mn", "2i", 0.2987, 0.111, 0.7509], ["H", "2i", 0.0448, 0.9399, 0.4513], ["H", "2i", 0.2728, 0.5752, 0.4859], ["H", "2i", 0.2764, 0.4482, 0.0834], ["H", "2i", 0.2763, 0.7808, 0.1227], ["H", "2i", 0.2797, 0.0409, 0.0171], ["H", "2i", 0.2883, 0.2853, 0.3115], ["H", "2i", 0.2849, 0.4015, 0.7133], ["H", "2i", 0.4465, 0.7424, 0.3884], ["S", "2i", 0.3988, 0.7332, 0.8407], ["O", "2i", 0.1447, 0.548, 0.4257], ["O", "2i", 0.1429, 0.4264, 0.057], ["O", "2i", 0.1485, 0.9232, 0.5297], ["O", "2i", 0.1734, 0.8109, 0.1617], ["O", "2i", 0.1711, 0.0432, 0.9342], ["O", "2i", 0.1837, 0.1978, 0.3065], ["O", "2i", 0.1778, 0.3115, 0.6941], ["O", "2i", 0.1898, 0.6929, 0.7969], ["O", "2i", 0.4629, 0.7371, 0.0182], ["O", "2i", 0.4674, 0.8957, 0.8028], ["O", "2i", 0.463, 0.6085, 0.743], ["O", "2i", 0.4859, 0.1475, 0.5997]], "relaxed_in": "r²SCAN+U (U = 1.7 eV on Mn)", "starting_structure": "a calculated one from the Materials Project"}, "values": {"sites": {"Mn1": {"Vzz_1e21_V_per_m2": 4.54, "asymmetry": 0.13, "Vzz_axis": "towards a neighbouring O", "isotope": "55Mn", "quadrupole_coupling_size_MHz": 36.2, "highest_NQR_line_MHz": 10.8}, "Mn2": {"Vzz_1e21_V_per_m2": 4.77, "asymmetry": 0.14, "Vzz_axis": "at 16° to its shortest bond (to O)", "isotope": "55Mn", "quadrupole_coupling_size_MHz": 38.0, "highest_NQR_line_MHz": 11.4}, "Mn3": {"Vzz_1e21_V_per_m2": 3.37, "asymmetry": 0.3, "Vzz_axis": "towards a neighbouring O", "isotope": "55Mn", "quadrupole_coupling_size_MHz": 26.9, "highest_NQR_line_MHz": 7.93}, "Mn4": {"Vzz_1e21_V_per_m2": 5.85, "asymmetry": 0.39, "Vzz_axis": "at 81° to its shortest bond (to O)", "isotope": "55Mn", "quadrupole_coupling_size_MHz": 46.7, "highest_NQR_line_MHz": 13.6}, "Mn5": {"Vzz_1e21_V_per_m2": -6.52, "asymmetry": 0.45, "Vzz_axis": "towards a neighbouring O", "isotope": "55Mn", "quadrupole_coupling_size_MHz": 52.0, "highest_NQR_line_MHz": 15.1}, "H1": {"Vzz_1e21_V_per_m2": 4.23, "asymmetry": 0.02, "isotope": "2H", "quadrupole_coupling_size_MHz": 0.292, "highest_NQR_line_MHz": 0.221}, "H2": {"Vzz_1e21_V_per_m2": 4.42, "asymmetry": 0.01, "isotope": "2H", "quadrupole_coupling_size_MHz": 0.305, "highest_NQR_line_MHz": 0.23}, "H3": {"Vzz_1e21_V_per_m2": 4.35, "asymmetry": 0.01, "isotope": "2H", "quadrupole_coupling_size_MHz": 0.3, "highest_NQR_line_MHz": 0.226}, "H4": {"Vzz_1e21_V_per_m2": 3.8, "asymmetry": 0.02, "isotope": "2H", "quadrupole_coupling_size_MHz": 0.262, "highest_NQR_line_MHz": 0.198}, "H5": {"Vzz_1e21_V_per_m2": 4.06, "asymmetry": 0.03, "isotope": "2H", "quadrupole_coupling_size_MHz": 0.28, "highest_NQR_line_MHz": 0.212}, "H6": {"Vzz_1e21_V_per_m2": 4.05, "asymmetry": 0.02, "isotope": "2H", "quadrupole_coupling_size_MHz": 0.28, "highest_NQR_line_MHz": 0.211}, "H7": {"Vzz_1e21_V_per_m2": 3.88, "asymmetry": 0.03, "isotope": "2H", "quadrupole_coupling_size_MHz": 0.268, "highest_NQR_line_MHz": 0.203}, "H8": {"Vzz_1e21_V_per_m2": 4.59, "asymmetry": 0.01, "isotope": "2H", "quadrupole_coupling_size_MHz": 0.317, "highest_NQR_line_MHz": 0.239}, "S": {"Vzz_1e21_V_per_m2": -1.52, "asymmetry": 0.98, "isotope": "33S", "quadrupole_coupling_size_MHz": 2.55, "highest_NQR_line_MHz": 1.46}, "O1": {"Vzz_1e21_V_per_m2": 12.7, "asymmetry": 0.12, "isotope": "17O", "quadrupole_coupling_size_MHz": 7.87, "highest_NQR_line_MHz": 2.36}, "O2": {"Vzz_1e21_V_per_m2": 12.0, "asymmetry": 0.08, "isotope": "17O", "quadrupole_coupling_size_MHz": 7.43, "highest_NQR_line_MHz": 2.23}, "O3": {"Vzz_1e21_V_per_m2": 11.6, "asymmetry": 0.13, "isotope": "17O", "quadrupole_coupling_size_MHz": 7.21, "highest_NQR_line_MHz": 2.16}, "O4": {"Vzz_1e21_V_per_m2": 10.1, "asymmetry": 0.21, "isotope": "17O", "quadrupole_coupling_size_MHz": 6.25, "highest_NQR_line_MHz": 1.86}, "O5": {"Vzz_1e21_V_per_m2": 11.0, "asymmetry": 0.29, "isotope": "17O", "quadrupole_coupling_size_MHz": 6.78, "highest_NQR_line_MHz": 2.0}, "O6": {"Vzz_1e21_V_per_m2": 10.8, "asymmetry": 0.21, "isotope": "17O", "quadrupole_coupling_size_MHz": 6.71, "highest_NQR_line_MHz": 1.99}, "O7": {"Vzz_1e21_V_per_m2": 10.4, "asymmetry": 0.29, "isotope": "17O", "quadrupole_coupling_size_MHz": 6.42, "highest_NQR_line_MHz": 1.9}, "O8": {"Vzz_1e21_V_per_m2": 14.3, "asymmetry": 0.05, "isotope": "17O", "quadrupole_coupling_size_MHz": 8.83, "highest_NQR_line_MHz": 2.65}, "O9": {"Vzz_1e21_V_per_m2": 14.0, "asymmetry": 0.06, "isotope": "17O", "quadrupole_coupling_size_MHz": 8.68, "highest_NQR_line_MHz": 2.6}, "O10": {"Vzz_1e21_V_per_m2": 14.0, "asymmetry": 0.15, "isotope": "17O", "quadrupole_coupling_size_MHz": 8.67, "highest_NQR_line_MHz": 2.59}, "O11": {"Vzz_1e21_V_per_m2": 13.3, "asymmetry": 0.06, "isotope": "17O", "quadrupole_coupling_size_MHz": 8.21, "highest_NQR_line_MHz": 2.46}, "O12": {"Vzz_1e21_V_per_m2": 12.9, "asymmetry": 0.17, "isotope": "17O", "quadrupole_coupling_size_MHz": 7.98, "highest_NQR_line_MHz": 2.38}}}, "ground_state": {"method": "r²SCAN+U", "program": "dft", "energy_above_hull_meV_per_atom": 3, "magnetic_order": "antiferromagnetic"}, "notes_on_the_results": {"notes": ["By Löwdin's projections, Mn2's d orbitals hold 5.22 electrons, and dxy + dx²−y² − (dxz + dyz)/2 − dz² is +0.03, with z along the axis of Vzz; Mn4's d orbitals hold 5.21 electrons, and dxy + dx²−y² − (dxz + dyz)/2 − dz² is +0.04, with z along the axis of Vzz; Mn5's d orbitals hold 5.20 electrons, and dxy + dx²−y² − (dxz + dyz)/2 − dz² is −0.04, with z along the axis of Vzz. These counts move charge from anions to cations, so they compare only between sites with like neighbours, and to about 0.03 electron. A positive imbalance makes Vzz more positive, but uneven p orbitals, which aren't counted, often outweigh it.", "Where the asymmetry is near 1, Vzz's sign and axis say little."]}, "run_times": {"this_property": ["r²SCAN+U single point with electric field gradients (104 atoms, 48 k-points, spin-polarised): 6.9 min on 16 vCPUs (AMD EPYC).", "r²SCAN+U single point (104 atoms, 48 k-points, spin-polarised): 2.6 min on 32 vCPUs (AMD EPYC).", "Together these used 3.2 vCPU-hours."]}}